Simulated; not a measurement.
{"formula": "CsScMo2O8", "space_group": "P-3m1", "property": "spin–orbit splittings at the band edges", "method": {"name": "r²SCAN with spin–orbit coupling", "program": "dft", "known_error": "In our tests on 11 semiconductors with no atom heavier than tellurium, r²SCAN's split-off energies were typically 5% under the measured ones (in Carrier and Wei, arXiv:cond-mat/0403409), while its gaps are usually too narrow, and its spin splittings have had only one test against measurement (Sakano et al., arXiv:1205.3005)."}, "notes": ["The bands, and so the gap, were made self-consistent with spin–orbit coupling, with no atom moved.", "The crystal has an inversion, which with time reversal keeps every level twofold, so no band's spins are split.", "The remaining notes are on the crystal's structure and ground state.", "In a wide-gap oxide of Ti, V, Nb, Ta, Mo or W, the gap in r²SCAN is typically 0 to 15% below the measured edge of absorption, by our tests."], "structure": {"cell": {"a": 5.837, "c": 8.083}, "sites": [["Cs", "1a", 0, 0, 0], ["Sc", "1b", 0, 0, 0.5], ["Mo", "2d", "1/3", "2/3", 0.2777], ["O", "2d", "1/3", "2/3", 0.0646], ["O", "6i", 0.1662, 0.8338, 0.3464]], "relaxed_in": "r²SCAN", "starting_structure": "a calculated one from the Materials Cloud three-dimensional crystals database, as copied in the data set Massive Atomic Diversity"}, "values": {"r²SCAN_gap_without_the_coupling_eV": 4.13, "r²SCAN_gap_with_the_coupling_eV": 4.11, "valence_top_at": "Γ", "conduction_bottom_at": "Γ", "valence_spin_splitting_meV": 0, "valence_spin_splitting_coefficient_α_eV_Å": 0, "conduction_spin_splitting_meV": 0, "conduction_spin_splitting_coefficient_α_eV_Å": 0}, "ground_state": {"method": "r²SCAN", "program": "dft", "energy_above_hull_meV_per_atom": 0, "magnetic_order": "none"}, "notes_on_the_results": {"notes": ["Without the coupling, neither edge is a threefold level that lies clear of the other bands, so no split-off energy is given."]}, "run_times": {"this_property": ["r²SCAN+SOC single point with band energies (12 atoms, 48 k-points, with a search for the band edges over many further k-points): 8 s on 16 vCPUs (AMD EPYC)."]}}